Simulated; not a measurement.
{"formula": "Cs2In2As2O7", "space_group": "Imm2", "property": "refractive index and optical absorption", "method": {"name": "r²SCAN by independent particles, moved to HSE06's gap, without excitons, local fields, phonons or spin–orbit coupling", "program": "dft", "known_error": "In our tests on 54 crystals with direct gaps over 1.2 eV, it missed the refractive index measured below the gap by 3% on average, while Abbe numbers were about a quarter too high, and absorption near the edge was often only half the measured."}, "notes": ["The remaining notes are on the crystal's structure and ground state.", "The gap in r²SCAN is typically 20 to 30% too narrow, by our tests."], "structure": {"cell": {"a": 5.786, "b": 10.687, "c": 9.593}, "sites": [["Cs", "2a", 0, 0, 0], ["Cs", "2b", 0, 0.5, 0.1649], ["In", "4d", 0, 0.1688, 0.3975], ["As", "4d", 0, 0.273, 0.7309], ["O", "2a", 0, 0, 0.3054], ["O", "4d", 0, 0.1486, 0.6101], ["O", "8e", 0.23, 0.2178, 0.8366]], "relaxed_in": "r²SCAN", "starting_structure": "a calculated one, made by putting other elements into a structure from the Materials Project or the Crystallography Open Database and relaxing it with the learned potential PET-OMat"}, "values": {"refractive_index_at_long_wavelengths": 1.71, "electronic_permittivity": 2.93, "refractive_index_at_589_nm": 1.75, "refractive_index_at_589_nm_by_polarisation": {"along a": 1.75, "along b": 1.72, "along c": 1.77}, "birefringence_at_long_wavelengths": 0.042, "birefringence_at_589_nm": 0.048, "abbe_number": 27, "onset_of_direct_absorption_at_1_per_μm_eV": 4.16, "onset_above_band_gap_eV": 0.13, "onset_of_direct_absorption_at_10_per_μm_eV": 4.56, "direct_absorption_at_589_nm_per_μm": 0, "efficiency_of_an_ideal_solar_cell_0.5_μm_thick_by_direct_absorption_percent": 0.0}, "ground_state": {"method": "r²SCAN", "program": "dft", "energy_above_hull_meV_per_atom": 70, "magnetic_order": "none"}, "notes_on_the_results": {"notes": ["Every transition is moved up by 0.85 eV, which makes the least direct gap 4.06 eV, as in HSE06. The band gap in HSE06 is 4.02 eV, and without phonons nothing is absorbed between the two.", "The transition across r²SCAN's least direct gap, at Γ, is weak: its Kane energy 2|p|²/m is 0.20 eV, as a mean over polarisations (0.00 along a, 0.60 along b and 0.00 along c). The first transition at that point whose mean Kane energy is 1 eV or more lies 1.16 eV higher.", "Some polarisation reaches 1 per μm at 4.07 eV, and at 4.41 eV all of them do, a spread of 0.34 eV. By axis, it is first reached at 4.41 eV along a, 4.07 eV along b and 4.35 eV along c.", "Up to 11 eV, the mean ε₂, smoothed by 0.1 eV, has 5 peaks, of which the lowest in energy and the most prominent are 1.5 at 4.7 eV, 2.4 at 5.4 eV, 2.5 at 6.1 eV and 2.3 at 10.3 eV.", "The onsets share the error of HSE06's gap. In our tests on crystals other than halides to which it gave 4 to 6 eV, HSE06 missed 14 measured band gaps by 0.4 eV on average, nearly always too narrow, and 28 edges of absorption by as much, either way."]}, "run_times": {"this_property": ["HSE06 single point with band energies (13 atoms, 24 k-points, bands at 2 k-points): 38 s on 16 vCPUs (Intel Xeon).", "r²SCAN single point with independent-particle optics (13 atoms, 72 k-points, 36-point k-mesh for the optics, 114 bands, k·p interpolation between the k-points): 60 s on 4 vCPUs (Intel Xeon).", "r²SCAN single point with independent-particle optics (13 atoms, 72 k-points, 1 k-point for the optics, 26 empty bands): 32 s on 4 vCPUs (Intel Xeon).", "Together these used 16 vCPU-minutes."]}}